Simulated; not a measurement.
{"formula": "Cu2UO2(AsO4)2", "space_group": "C2/m", "property": "Bader charges", "method": {"name": "r²SCAN+U (U = 3 eV on Cu), with Bader's analysis of the density", "program": "our DFT code", "known_error": "In our tests on over 100 crystals, our DFT code's and VASP's mean charges of an element differed by 0.01 e in the median, and by about 0.3 e at most, in perchlorates, where our DFT code's match a calculation with all the electrons."}, "notes": ["Sites are numbered by element in the order of the structure's list, and are given only where an element's atoms differ by 0.05 e or more.", "A Bader charge is not an oxidation state: in a salt it's usually smaller, and in an alloy it also counts how the atoms share the space.", "Our own script averages the atoms' charges, and gives any maximum of the density on a bond between two like atoms of a non-metal or metalloid to those atoms.", "The values leave out spin–orbit coupling.", "The remaining notes are on the crystal's structure and ground state.", "In our tests on ten oxides and oxychlorides of divalent Cu, the gap in r²SCAN with a U missed measured ones by 0.4 eV on average, and was from 1.0 too narrow to 0.4 too wide.", "With spin–orbit coupling a gap in r²SCAN+U is usually too narrow, so it needn't be nearer the real one than the gap without.", "r²SCAN+U can choose the wrong magnetic order, or give one to a crystal that really has none."], "caution": "The crystal's structure or ground state is in some doubt; see the notes after the results.", "values": {"mean_charges_e": {"Cu": 1.32, "U": 3.13, "As": 2.88, "O": -1.15}, "charges_of_unlike_sites_e": {"O1": -0.96, "O2": -1.19, "O3": -1.2, "O4": -1.2}, "mean_basin_volumes_Å3": {"Cu": 10.3, "U": 14.9, "As": 7.9, "O": 15.8}}, "structure": {"cell": {"a": 14.676, "b": 5.85, "c": 5.248, "beta": 110.4}, "sites": [["Cu", "4e", 0.25, 0.25, 0], ["U", "2c", 0, 0, 0.5], ["As", "4i", 0.3544, 0, 0.5973], ["O", "4i", 0.1008, 0, 0.8212], ["O", "4i", 0.2745, 0, 0.2686], ["O", "4i", 0.2862, 0, 0.8017], ["O", "8j", 0.0771, 0.2664, 0.3422]], "relaxed_in": "r²SCAN+U (U = 3 eV on Cu)", "starting_structure": "a guess, made by putting other elements into another crystal's structure, and relaxing or resizing it with learned potentials"}, "ground_state": {"method": "r²SCAN+U", "program": "our DFT code", "energy_above_hull_meV_per_atom": 0, "magnetic_order": "antiferromagnetic"}, "notes_on_the_results": {"notes": ["The remaining notes are on the crystal's structure and ground state.", "The ground state's band edges weren't searched for again with spin–orbit coupling, so its gap with that may be too wide."]}, "run_times": {"this_property": ["Our DFT code, r²SCAN+U single point with Bader charges (30 atoms, 120 k-points, spin-polarised): 77 s on 16 vCPUs (Intel Xeon)."]}}